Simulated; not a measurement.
{"formula": "ScIr2", "space_group": "Fd-3m", "property": "relaxed structure and ground state", "method": {"name": "rVV10", "program": "VASP 6.6.1", "in_general": "The crystal is relaxed with density functional theory in VASP, a plane-wave PAW code, using rVV10, a nonlocal van der Waals functional, with spin. DFT starts from a learned potential's guess (PET-MAD or PET-OMat) where that lies near the starting structure, and from the starting structure too where the guess goes far. A few collinear magnetic orders are tried wherever a moment survives, and the relaxation keeps the starting symmetry unless such an order lowers it. All this is at 0 K, for perfectly ordered crystals, without zero-point energy, spin–orbit coupling or a Hubbard U. VASP gives the energies, forces and stresses, and our own optimiser moves the atoms and the cell, with the stress corrected for the finite cutoff."}, "structure": {"origin_choice": 2, "cell": {"a": 7.467}, "sites": [["Sc", "8a", 0.125, 0.125, 0.125], ["Ir", "16d", 0.5, 0.5, 0.5]], "relaxed_in": "rVV10", "starting_structure": "a measured one from the Crystallography Open Database", "before_relaxation": {"space_group": "Fd-3m", "origin_choice": 2, "cell": {"a": 7.348}, "sites": [["Sc", "8a", 0.125, 0.125, 0.125], ["Ir", "16d", 0.5, 0.5, 0.5]]}}, "values": {"volume_Å3_per_atom": 17.35, "density_g_per_cm3": 13.7, "formation_energy_eV_per_atom": -0.72, "band_gap_eV": 0.0, "magnetic_order": "none"}, "measured": ["Measured at an unlisted temperature: a = 7.348 Å (Compton and Matthias, Acta Crystallographica 12, 651, 1959; COD 2310175). The relaxed volume is 4.9% larger."], "notes_on_the_results": {"notes": ["Relaxed ScIr₂: space group Fd-3m, 6 atoms in the primitive cell, 17.35 Å³ per atom, 13.70 g/cm³", "Neighbours: Sc has 12 Ir at 3.10 Å and 4 Sc at 3.23 Å. Ir has 6 Ir at 2.64 Å and 6 Sc at 3.10 Å [icosahedron].", "Formation energy: −0.720 eV per atom, from hcp Sc (space group P6_3/mmc) and fcc Ir (space group Fm-3m).", "Magnetism: no moments. No lower state came from starting with parallel or opposed spins.", "Band gap (rVV10): none, so it is a metal. The density of states at the Fermi level, averaged over about 0.1 eV, is 0.65 per eV per atom."]}, "run_times": {"this_calculation": ["VASP, rVV10 single point, 9 runs: from 28 s (6 atoms, 4×4×4 k-mesh, spin-polarised, light settings) to 3.7 min (12 atoms, 108 k-points, spin-polarised, light settings) on 16 vCPUs, summing to 9.7 min.", "The learned potential PET-OMat, finite-difference Hessian to precondition DFT's relaxation (6 atoms): 13 s on 4 vCPUs (AMD EPYC).", "VASP, rVV10 relaxation (6 atoms, 6×6×6 k-mesh, 3 steps): 81 s on 16 vCPUs (AMD EPYC).", "VASP, rVV10 single point with band energies (6 atoms, 432 k-points, bands at 45 k-points): 54 s on 16 vCPUs (AMD EPYC).", "Together these used 3.2 vCPU-hours."]}}